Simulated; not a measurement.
{"formula": "SrAl2O4", "space_group": "C2", "property": "elastic stiffness", "method": {"name": "r²SCAN, from the stresses under strains of about 1% with the atoms relaxed, at 0 K", "program": "dft", "known_error": "In our tests of r²SCAN on semiconductors and insulators without moments, the bulk modulus was typically 6% from the measured one (167 crystals), and the shear modulus 4%, mostly too high (57)."}, "notes": ["The constants are the independent ones, in Voigt's notation, with x along a and y in the plane of a and b.", "The first three moduli are a polycrystal's, as Hill's means of Reuss's and Voigt's bounds, and they give the sound speeds and the Debye temperature. The hydrostatic bulk modulus is a single crystal's, in the limit of zero pressure. The minimum conductivity is Cahill's estimate of what vibrations alone would carry in the same solid fully disordered, at high temperature, and isn't the crystal's.", "An elastically stable crystal can still have unstable vibrations.", "The remaining notes are on the crystal's structure and ground state.", "The gap in r²SCAN is typically 20 to 30% too narrow, by our tests."], "caution": "The crystal's structure or ground state is in some doubt; see the notes after the results.", "structure": {"cell": {"a": 8.974, "b": 5.069, "c": 8.502, "beta": 93.64}, "sites": [["Sr", "4c", 0.0126, 0, 0.2413], ["Al", "4c", 0.1659, 0.4799, 0.5529], ["Al", "4c", 0.1671, 0.5339, 0.9437], ["O", "2a", 0, 0.6722, 0], ["O", "2b", 0, 0.3044, 0.5], ["O", "4c", 0.1667, 0.6128, 0.7434], ["O", "4c", 0.1735, 0.1909, 0.9699], ["O", "4c", 0.1867, 0.7507, 0.4295]], "relaxed_in": "r²SCAN", "starting_structure": "a calculated one from the Materials Project"}, "values": {"bulk_modulus_GPa": 84.9, "shear_modulus_GPa": 46.6, "young_modulus_GPa": 118, "poisson_ratio": 0.27, "elastically_stable": true, "elastic_constants_GPa": {"C11": 147, "C12": 74.3, "C13": 52.2, "C22": 135, "C23": 44.2, "C33": 150, "C44": 50.4, "C55": 60.2, "C66": 43.3, "C15": 20.8, "C25": 1.9, "C35": 9.7, "C46": 3.5}, "density_g_per_cm3": 3.54, "hydrostatic_bulk_modulus_GPa": 83.8, "bulk_modulus_bounds_GPa": [83.8, 86.0], "shear_modulus_bounds_GPa": [45.1, 48.2], "universal_anisotropy_index": 0.38, "bulk_over_shear_modulus": 1.82, "young_moduli_along_x_y_z_GPa": [95.0, 93.6, 128], "linear_compressibilities_along_x_y_z_per_TPa": [3.47, 4.09, 4.38], "longitudinal_sound_speed_km_per_s": 6.45, "transverse_sound_speed_km_per_s": 3.63, "mean_sound_speed_km_per_s": 4.04, "debye_temperature_K": 502, "minimum_lattice_thermal_conductivity_W_per_m_K": 1.3}, "ground_state": {"method": "r²SCAN", "program": "dft", "energy_above_hull_meV_per_atom": 15, "magnetic_order": "none"}, "notes_on_the_results": {"notes": ["The remaining notes are on the crystal's structure and ground state.", "The crystal lies 15 meV per atom above another structure of this formula, a measured one (COD 2002284) in space group P2_1."]}, "run_times": {"this_property": ["r²SCAN relaxation in a fixed cell for the elastic constants, 9 runs (14 atoms, 96 k-points): from 11 s (2 steps) to 22 s (5 steps) on 16 vCPUs (AMD EPYC), summing to 2.7 min."]}}